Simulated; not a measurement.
{"title": "Selective deposition: a molecule's loss from a full layer of SiMe(NMe₂)₃ [tris(dimethylamino)(methyl)silane] on methylated amorphous SiO₂ (a model of SiOCH), with 2.8 Si–CH₃ and 1.4 OH per nm², by heat", "notation": "A star marks what is bound to the surface. Where an atom or a bond is called the face's, it may be the layer's.", "scope": "Only a few sorts of loss were searched, and “the by-product” is whatever leaves the layer. The molecule's going back as it came isn't among them. A step that takes a proton of the face's was tried only for a molecule with one nearby. No other isomer of what leaves was searched.", "series": [{"series": "Selective deposition: a molecule's loss from a layer of SiMe(NMe₂)₃ [tris(dimethylamino)(methyl)silane] on each surface, by heat", "what_changes": "the surface"}, {"series": "Selective deposition: a molecule's loss from a layer of each inhibitor on methylated amorphous SiO₂ (a model of SiOCH), with 2.8 Si–CH₃ and 1.4 OH per nm², by heat", "what_changes": "the inhibitor"}], "method": {"slab": "The slab was cut from a glass that the learned potential PET-MAD-S 1.6 quenched from the melt, and that r²SCAN+rVV10 relaxed to zero stress. Its lower part is held, and the cut bonds there are capped with H or OH. That potential chose which silanols to condense, and CH₃ then took the place of four of the six OH that were left. One OH lies in the open, and the other is sheltered, on a Si that also bears a CH₃. r²SCAN+rVV10 relaxed that, and found none of a learned potential's annealed forms lower. It carries a layer of SiC₅H₁₅N₂ from SiMe(NMe₂)₃, held by Si–O bonds, in place of some of the face's H (SiMe(NMe₂)₃ + H* → SiC₅H₁₅N₂* + C₂H₇N), with 1 in the cell, or 0.7 per nm². Learned potentials proposed that packing, and it's full by our own criterion. For each sort of loss up to three molecules were tried, from the half that the potential finds better held (or the nearest pairs, for a disulfide), and the easiest is given. A weaker one may go sooner, and the last ones later. For this record DFT relaxed all but the 34 held atoms of the slab's 131 (Si₃₀C₉H₃₄N₂O₅₆), in a periodic cell of 12.05 by 12.04 Å at 91° (1.45 nm²) that is 30 Å high.", "dft": "Plane-wave PAW DFT, with a cutoff of 540 eV (around which the plane waves fade out), the Γ point alone, Gaussian smearing of 0.01 eV and a dipole correction. Each gas is one molecule in a box, at the same cutoff. Structures were converged on r²SCAN+rVV10's own forces, to 0.03 eV/Å unless a doubt says otherwise, by our optimiser, in which a learned potential only chooses the next point. Each energy is then a single point with a search for lower electronic states, magnetic ones included. The values in HSE06-D3(BJ), optB88-vdW, rev-vdW-DF2 and ωB97M-V are such single points on r²SCAN+rVV10's structures, and not those methods' own minima or saddles.", "search_for_reactions": "The sorts of reaction were chosen by rule, from the molecule's groups and the face's sites. Each was searched with the potential PET-MAD (PET-MAD-S 1.6, learned from r²SCAN without spin), with D3(BJ) added, from many conformers at a few sites of each kind, by climbing from half-made bonds and by driving them. DFT followed the likeliest paths of the likeliest sorts, going by their tops and by how firmly their products are held. A product is its own path's, and a lower one may lie at another site. No barrier was searched for between the layer and a path's own start. A lower path, or another reaction altogether, may exist.", "warnings": "The optimiser's points go through the program's interface for dynamics, which can warn of a trajectory's energy whenever the search jumps to an unrelated structure. A real change of electronic state at a given structure shows against its single point, and is then listed as a doubt.", "states": "All of these are r²SCAN+rVV10's, unless a key names another method. An atom's number is its place in the cell, and a bonded neighbour is any atom within about 1.3 times the sum of the covalent radii, which at a saddle can be a mere contact. Energies count from the surface before the step, with any arriving gas far away. A slab's gap and edges are those of the whole thin slab at its k-points, surface states and underside included, so they aren't the material's own. Where a molecule has no bound empty level, its LUMO is a state of its box. The dipole is the whole cell's, and is positive where its positive end is on top. Positions are those of the molecule and the atoms that hold it, with the vacuum along +z."}, "known_errors": ["This method's transition states missed our check against measurements: r²SCAN+rVV10 put 18 of 19, mostly of small molecules on silicon and metals, lower against the gas than experiments do, and was off by 0.38 eV on average (76% of their mean size, or 3.7 decades in a rate at 250 °C), and rev-vdW-DF2 by 0.30 eV (59%). A second check judged r²SCAN+rVV10's mean errors by pass marks that we fixed beforehand. Its measurements are mostly of small molecules, and its desorptions mostly of weakly bound ones, near 200 K. The 55 free-energy barriers to desorption from metals were 22% off, mostly too high, which passes, but is no better than guessing one value for all (rev-vdW-DF2 was 30% off, mostly too low, and misses). Without Au and Ag r²SCAN+rVV10's error is 32%, which would miss. The 31 on bare oxides and graphite were 18% off, which passes (rev-vdW-DF2 was 29% off, and misses). The 20 prefactors of desorption were 1.5 decades off, mostly too high, which only just passes, but is no better than guessing one value for all. The 16 free-energy barriers to a first reaction on metals were 26% off, mostly too low, which misses (rev-vdW-DF2 was 26% off, mostly too low, and misses). The 14 free-energy barriers to a layer's decomposition on metals were 51% off, mostly too high, which misses, and is no better than guessing one value for all (rev-vdW-DF2 was 50% off, and misses). The worst was four times too high, in a perfect layer that left its fragments no free site, and 3 more layers gave no value. The 10 chances that a precursor reacts at a collision were 4.2 decades off, too high in 8, which misses, and is no better than guessing one value for all (rev-vdW-DF2 was 4.0 decades off, too high in 8, and misses). About half of those references are our estimates from the dose that saturates a face, whereas the calculation is for its best site. The 12 chances that H₂ or CH₄ reacts at a collision with a metal were 1.6 decades off, too high in 12, which passes (rev-vdW-DF2 was 1.0 decades off, too high in 10, and passes). The 43 full layers' densities were 27% off, which misses. On metals the outcome was right for 42 of 43 molecules that react on heating, and 18 of 27 that leave whole, which misses. Another 5 of its slowest cases hadn't ended. No rate was checked for a precursor of Mo, Ru or Hf, on a native oxide, or for any precursor on a layer.", "Outside the rates, energies are electronic ones, extrapolated to no smearing, with no zero-point, thermal or entropy terms and no spin–orbit coupling. They hold for this slab and coverage, and the slab's size wasn't varied for this case.", "The layer is one small, perfect patch, and its neighbours' rearranging adds noise to every energy. A molecule beside a gap, a step or an earlier loss may go much sooner. One that has made further bonds to the face or to its neighbours, which this layer leaves out, may go much later.", "These are calculated steps on ideal slabs, and no forecast of whether or where a film grows, even where the methods agree. A rule that we built on such steps called 22 of 50 published cases of selective deposition rightly (44%), where always saying “no selectivity” gets 25.", "The SiOCH slab may not be in its lowest form. "], "doubts": ["This is one patch of 1.5 nm² of one glass, whose sites differ from each other and from other patches'. It has strained small rings, and hollows about 5 Å deep. Its methyls are all on top, where a real low-k film also has them inside, and often pores."], "reactions": [{"sort": "leaving with a proton of the face's", "equation": "C₅H₁₅N₂OSi* + H* → C₅H₁₆N₂OSi", "reacting_bonds": {"where_the_path's_search_began": "with the proton of an OH bonded to one Si, for the first molecule that was tried", "bonds_to_form": ["H108–O106", "O107–Si71"], "bonds_to_break": ["O107–H108", "O106–Si71"]}, "outcome": "No saddle was found, and the barrier is unknown.", "doubts": ["Some of these results are doubtful; see the notes after them."], "states": [{"state": "the path's start", "is": "a minimum", "energy_eV": 0.21, "lengths_Å": {"H108–O106": 3.42, "O107–Si71": 3.66, "O107–H108": 0.96, "O106–Si71": 1.6}}, {"state": "the path's end", "is": "no minimum, but the point to which the atoms were dragged", "energy_eV": 6.11, "lengths_Å": {"H108–O106": 0.95, "O107–Si71": 2.16, "O107–H108": 2.3, "O106–Si71": 3.13}, "bonded_neighbours_Å": {"Si71": "O78 1.59, O65 1.61, O66 1.69, O50 2.10, O107 2.16", "O106": "H108 0.95, Si109 1.66", "O107": "Si72 1.72, Si74 1.96, Si71 2.16", "H108": "O106 0.95"}, "bader_charges_e": {"Si71": 3.27, "O106": -1.45, "O107": -1.63, "H108": 0.6}, "gap_eV": {"r²SCAN+rVV10": 3.34, "HSE06-D3(BJ)": 4.28}, "dipole_e_Å": -0.15, "other_bonds_since_the_reactants": "O50–Si71 and Si74–O107 formed"}, {"state": "the leaving gas", "is": "a molecule of SiC₅H₁₆N₂O", "lengths_Å": {"H108–O106": 0.96}, "bonded_neighbours_Å": {"O106": "H108 0.96, Si109 1.65", "H108": "O106 0.96"}, "bader_charges_e": {"O106": -1.43, "H108": 0.58}, "homo_lumo_gap_eV": {"r²SCAN+rVV10": 4.8, "HSE06-D3(BJ)": 5.19}}], "notes_on_the_results": {"doubts": ["The surface after the step isn't the equation's product, since O107–Si71 parted again as it relaxed."]}}], "rates": {"about": "Rates are by transition-state theory, from each named method's energies on r²SCAN+rVV10's structures, with a value for each temperature. The spread is the range of the methods' logarithms. rev-vdW-DF2 and optB88-vdW are close kin, so their agreement shows little. Gases are ideal, with their translation, rigid rotation, symmetry number and spin. Every site is taken to cover 0.2 nm², to match the calculated one, to ignore its neighbours and to trap each molecule that strikes it while it's empty. Desorption follows from that by detailed balance. “At once” marks a constant over kT/h, about 10¹³ s⁻¹, where this theory fails and no spread is given. A reaction's rate is how fast an unreacted site is converted for good, if that were its only reaction. A layer's group that leaves as a molecule counts as lost only once it's in the gas. Tunnelling, other conformers and a weakly bound molecule's free gliding are left out, so the spread isn't the whole error. These are single steps on an ideal face, and not rates of growth.", "celsius": [150, 250, 350, 450], "reactions": [{"equation": "C₅H₁₅N₂OSi* + H* → C₅H₁₆N₂OSi", "note": "No path was found, so it has no rate."}]}, "run_times": ["r²SCAN+rVV10 relaxation, with the learned potential PET-MAD choosing the steps, 2 runs (106 to 131 atoms): 214 to 293 s each on 16 vCPUs (Intel Xeon).", "r²SCAN+rVV10 single point, with a search for lower electronic states, 4 runs (106 to 131 atoms): 49 to 265 s each on 16 vCPUs (AMD EPYC, Intel Xeon).", "search for the step's paths with the learned potential PET-MAD and D3(BJ) (131 atoms): 2,990 s on 32 vCPUs (Intel Xeon).", "r²SCAN+rVV10 search for saddles and their ends in the DFT code, with the learned potential PET-MAD choosing the steps (131 atoms): 3,400 s on 16 vCPUs (Intel Xeon).", "r²SCAN+rVV10 relaxation of a molecule in the DFT code, with the learned potential PET-MAD choosing the steps (25 atoms): 74 s on 8 vCPUs (Intel Xeon).", "r²SCAN+rVV10 single point of a molecule in the DFT code, with a search for lower electronic states (25 atoms): 45 s on 8 vCPUs (AMD EPYC).", "rev-vdW-DF2 single point, with a search for lower electronic states, 3 runs (106 to 131 atoms): 42 to 124 s each on 16 vCPUs (AMD EPYC, Intel Xeon).", "optB88-vdW single point, with a search for lower electronic states, 3 runs (106 to 131 atoms): 35 to 58 s each on 16 vCPUs (AMD EPYC, Intel Xeon).", "HSE06-D3(BJ) single point, with a search for lower electronic states, 3 runs (106 to 131 atoms): 159 to 633 s each on 16 vCPUs (AMD EPYC, Intel Xeon).", "ωB97M-V single point, with a search for lower electronic states, 3 runs (106 to 131 atoms): 493 to 1,593 s each on 16 vCPUs (AMD EPYC, Intel Xeon).", "search for the lowest product with the learned potential PET-MAD and D3(BJ) (131 atoms): 317 s on 32 vCPUs (AMD EPYC).", "rev-vdW-DF2 single point of a molecule in the DFT code, with a search for lower electronic states (25 atoms): 31 s on 8 vCPUs (AMD EPYC).", "optB88-vdW single point of a molecule in the DFT code, with a search for lower electronic states (25 atoms): 27 s on 8 vCPUs (AMD EPYC).", "HSE06-D3(BJ) single point of a molecule in the DFT code, with a search for lower electronic states (25 atoms): 35 s on 16 vCPUs (AMD EPYC).", "ωB97M-V single point of a molecule in the DFT code, with a search for lower electronic states (25 atoms): 74 s on 16 vCPUs (AMD EPYC)."]}